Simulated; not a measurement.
{"formula": "BaSr3In2", "space_group": "Pmc2_1", "property": "Bader charges", "method": {"name": "r²SCAN, with Bader's analysis of the density", "program": "our DFT code", "known_error": "In our tests on over 100 crystals, our DFT code's and VASP's mean charges of an element differed by 0.01 e in the median, and by about 0.3 e at most, in perchlorates, where our DFT code's match a calculation with all the electrons."}, "notes": ["Sites are numbered by element in the order of the structure's list, and are given only where an element's atoms differ by 0.05 e or more.", "A Bader charge is not an oxidation state: in a salt it's usually smaller, and in an alloy it also counts how the atoms share the space.", "Our own script averages the atoms' charges, and gives any maximum of the density on a bond between two like atoms of a non-metal or metalloid to those atoms.", "Electrons between the atoms, as in an electride, count as an atom's unless the density has a maximum there."], "caution": "The crystal's structure or ground state is in some doubt; see the notes after the results.", "values": {"mean_charges_e": {"Ba": 1.01, "Sr": 1.2, "In": -2.31}, "charges_of_unlike_sites_e": {"Sr1": 1.19, "Sr2": 1.18, "Sr3": 1.23, "In1": -2.34, "In2": -2.27}, "mean_basin_volumes_Å3": {"Ba": 35.5, "Sr": 26.0, "In": 66.5}}, "structure": {"cell": {"a": 5.705, "b": 10.61, "c": 8.147}, "sites": [["Ba", "2a", 0, 0.0629, 0], ["Sr", "2a", 0, 0.3222, 0.368], ["Sr", "2b", 0.5, 0.1828, 0.6868], ["Sr", "2b", 0.5, 0.4387, 0.053], ["In", "2a", 0, 0.3648, 0.7827], ["In", "2b", 0.5, 0.1431, 0.2683]], "relaxed_in": "r²SCAN", "starting_structure": "a calculated one from the Alexandria database"}, "ground_state": {"method": "r²SCAN", "program": "our DFT code", "energy_above_hull_meV_per_atom": 10, "magnetic_order": "antiferromagnetic"}, "notes_on_the_results": {"notes": ["The remaining notes are on the crystal's structure and ground state.", "Only some starts reach its moments, and DFT often gives such a metal moments that the real one lacks, so this one's may not be real."]}, "run_times": {"this_property": ["Our DFT code, r²SCAN single point with Bader charges, 2 runs (24 atoms, 100 k-points, spin-polarised): 4.4 to 6.9 min each on 16 vCPUs (AMD EPYC)."]}}